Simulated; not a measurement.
{"formula": "YbS", "space_group": "Fm-3m", "property": "surface energy and work function", "of": {"face": "(1 0 0)", "termination": "YbS, with YbS at 2.78 Å beneath it as cut"}, "method": {"name": "r²SCAN on a slab", "program": "dft", "known_error": "In our r²SCAN tests, work functions were 0.2 eV too low on average and up to 0.7 (37 faces of 16 crystals), and five elements' mean surface energies within 21% of measurement; compounds' are untested."}, "notes": ["The surface stress is rough: in our test on one face of a metal, it went from 0.8 to 1.9 N/m with the mesh and the thickness.", "The cut breaks 12.9 Yb–S (2.78 Å) bonds per nm², for the two new faces together.", "The slab is bare and stoichiometric. A learned potential (PET-OMat) chose its cut and starting positions, from which r²SCAN relaxed it. A reconstruction may have been missed, and no other thickness was tried.", "The values leave out spin–orbit coupling.", "The remaining notes are on the crystal's structure and ground state.", "r²SCAN binds trivalent Yb too weakly, by about 0.6 eV for each Yb atom beyond its usual error, and divalent YbCl₂ by 0.4, in our tests against measurement."], "caution": "The crystal's structure or ground state is in some doubt; see the notes after the results.", "structure": {"cell": {"a": 5.558}, "sites": [["Yb", "4a", 0, 0, 0], ["S", "4b", 0.5, 0.5, 0.5]], "relaxed_in": "r²SCAN", "starting_structure": "a measured one from the Crystallography Open Database", "slab": {"atoms": 12, "thickness_A": 16.7, "surface_cell": {"a": 3.93, "b": 3.93, "gamma": 90.0}}}, "values": {"surface_energy_J_per_m2": 0.66, "work_function_eV": 2.39, "tensile_surface_stress_averaged_over_directions_N_per_m": 0.9, "outer_atoms_move_out_from_slab_middle_A": {"S": 0.06, "Yb": -0.09}}, "ground_state": {"method": "r²SCAN", "program": "dft", "energy_above_hull_meV_per_atom": 0, "magnetic_order": "none"}, "notes_on_the_results": {"notes": ["The remaining notes are on the crystal's structure and ground state.", "Its volume ends 6% smaller than in the measured structure from which it began, which is beyond the usual error.", "r²SCAN puts ytterbium's filled 4f states too high, which often closes a gap. In that functional the crystal's electrons nearly fill whole bands, so the real one may well be a semiconductor.", "Spin–orbit coupling takes the ground state's density of states at the Fermi level from 0.51 to 1.00 per eV per atom. So large a change may come from a sharp peak, and is then unreliable."]}, "run_times": {"this_property": ["The learned potential PET-OMat, first guess at the structure, which DFT may not use (2 atoms): 17 s on 4 vCPUs (Intel Xeon).", "The learned potential PET-OMat, screening and relaxations of candidate slabs, 3 runs (at most 112 atoms): from 14 s (1 face) to 37 s (7 faces) on 16 vCPUs, summing to 66 s.", "r²SCAN relaxation in a fixed cell, 5 runs (cell with vacuum): from 15 s (10 atoms, 100 k-points, 5 steps) to 42 s (20 atoms, 60 k-points, 5 steps) on 16 vCPUs (Intel Xeon), summing to 2.3 min.", "r²SCAN single point, 7 runs: from 27 s (2 atoms, 4,704 k-points) to 80 s (4 atoms, 2,310 k-points) on 4 vCPUs (Intel Xeon), summing to 5.7 min.", "r²SCAN single point, 3 runs (cell with vacuum): from 31 s (16 atoms, 140 k-points) to 38 s (32 atoms, 70 k-points) on 16 vCPUs (Intel Xeon), summing to 1.7 min.", "Together these used 1.8 vCPU-hours.", "These runs were for 5 cuts of its faces together."]}}